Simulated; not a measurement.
{"formula": "C14H16N2O6Zn", "space_group": "P2_1/c", "property": "orbital make-up of the electronic states", "method": {"name": "r²SCAN+rVV10, with Löwdin's projections of the states", "program": "our DFT code", "known_error": "In our tests on 61 crystals, our DFT code and VASP agreed within 0.05 eV on a centre and 1 point on a share nine times in ten, but another choice of orbitals often changes a share by 10 to 60% of itself, and typically moves a centre by 0.1 eV, or by 0.3 for an early metal's d and 0.7 for a metal's p."}, "notes": ["Our DFT code projects the states on free atoms' orbitals, made orthogonal by Löwdin's method, and our own script averages over energy, so counts and shares are approximate.", "A shell's centre is the mean energy of the middle 80% of its filled states, over all its element's atoms, and its marks are the means around their 10% and 90% points. Its count includes its share of the bonds, so a formally empty shell has one too.", "What a shell has below the lowest energy that is counted, as in the 2s bands of N, O and F, is left out, so its count can be short.", "In our tests against measurement (in arXiv:1505.05245 and arXiv:2007.11150), r²SCAN put the d states of Zn and Cd 1.6 to 3.2 eV too high.", "Energies are from the valence-band top, and states are counted down to −12 eV, or −17 for Zn 3d. A shell may have gaps between its marks, so its centre is a mean and needn't be a level. Weight in a distant band can pull a mark far out, and the centre too.", "The shares of the highest filled and the lowest empty state are means over any states that are degenerate with them. Those within 0.3 eV can differ, since a flatter band nearby can outweigh that state.", "The rest of the states lies in shells that aren't named, such as most elements' outer s, or in no orbital, as between the atoms. Most metals' empty p shells aren't projected on, so their neighbours' counts and shares take in part of that weight.", "The remaining notes are on the crystal's structure and ground state.", "The gap in r²SCAN+rVV10 is typically 20 to 30% too narrow, by our tests."], "structure": {"cell": {"a": 9.093, "b": 8.438, "c": 11.065, "beta": 125}, "sites": [["N", "4e", 0.2578, 0.0678, 0.0546], ["H", "4e", 0.0181, 0.1543, 0.1997], ["H", "4e", 0.0918, -0.0132, 0.2865], ["H", "4e", 0.1475, 0.1762, 0.854], ["H", "4e", 0.1727, 0.0424, 0.6396], ["H", "4e", 0.2796, 0.7056, 0.3432], ["H", "4e", 0.2992, 0.0432, 0.5646], ["H", "4e", 0.389, 0.535, 0.76], ["H", "4e", 0.4395, 0.227, 0.4117], ["Zn", "2a", 0, 0, 0], ["C", "4e", 0.1449, 0.6684, 0.024], ["C", "4e", 0.2599, 0.5299, 0.1229], ["C", "4e", 0.2717, 0.1518, 0.9594], ["C", "4e", 0.4093, 0.6669, 0.3714], ["C", "4e", 0.4077, 0.0331, 0.1866], ["C", "4e", 0.4219, 0.5789, 0.2708], ["C", "4e", 0.4356, 0.2047, -0.0073], ["O", "4e", 0.0932, 0.0612, 0.2186], ["O", "4e", 0.0987, 0.6689, 0.8923], ["O", "4e", 0.1008, 0.7287, 0.5797]], "relaxed_in": "r²SCAN+rVV10", "starting_structure": "a measured one from the Crystallography Open Database"}, "values": {"filled_shells": {"N 2p": {"electrons_per_atom": 3.6, "centre_eV": -4.19, "lower_mark_eV": -9.1, "upper_mark_eV": -1.0}, "H 1s": {"electrons_per_atom": 0.6, "centre_eV": -5.83, "lower_mark_eV": -9.4, "upper_mark_eV": -2.9}, "Zn 3d": {"electrons_per_atom": 10.0, "centre_eV": -3.95, "lower_mark_eV": -5.3, "upper_mark_eV": -2.1}, "C 2p": {"electrons_per_atom": 2.7, "centre_eV": -4.91, "lower_mark_eV": -9.3, "upper_mark_eV": -1.3}, "O 2p": {"electrons_per_atom": 4.9, "centre_eV": -3.5, "lower_mark_eV": -7.7, "upper_mark_eV": -0.8}}, "shares_within_0.3_eV_of_the_valence_band_top_percent": {"O 2p": 39, "N 2p": 19, "C 2p": 18, "Zn 3d": 14, "H 1s": 3, "the rest": 7}, "shares_within_0.3_eV_of_the_conduction_band_bottom_percent": {"C 2p": 66, "N 2p": 25, "H 1s": 2, "O 2p": 1, "the rest": 6}, "shares_of_the_highest_filled_state_percent": {"O 2p": 36, "C 2p": 20, "N 2p": 20, "Zn 3d": 13, "H 1s": 3, "the rest": 7}, "shares_of_the_lowest_empty_state_percent": {"C 2p": 64, "N 2p": 26, "H 1s": 3, "O 2p": 1, "the rest": 5}}, "ground_state": {"method": "r²SCAN+rVV10", "program": "our DFT code", "energy_above_hull_meV_per_atom": 144, "magnetic_order": "none"}, "notes_on_the_results": {"notes": ["The remaining notes are on the crystal's structure and ground state.", "Its volume ends 5% smaller than in the measured structure from which it began. The calculation leaves out thermal and zero-point expansion."]}, "run_times": {"this_property": ["Our DFT code, r²SCAN+rVV10 single point with density of states (78 atoms, 3×3×3 k-mesh, 294-point k-mesh for the density of states): 2.2 min on 16 vCPUs (AMD EPYC)."]}}